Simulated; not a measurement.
{"formula": "Pd4Au3Sn", "space_group": "I4/mmm", "property": "Mössbauer parameters", "of": {"nucleus": "197Au"}, "method": {"name": "r²SCAN", "program": "dft", "known_error": "Those of linear gold(I) were 11 to 38% too small, and those of square-planar gold(III) up to 1.9 mm/s off, most of all where the measured one is near zero."}, "notes": ["Spin–orbit coupling is left out, which can move the gradients at and beside Au and Sn. In our tests it moved some heavy elements' by next to nothing, and Bi's in Bi₂Se₃ by over half."], "caution": "Some of these results are doubtful; see the notes after them.", "structure": {"cell": {"a": 4.221, "c": 14.779}, "sites": [["Pd", "8g", 0, 0.5, 0.123], ["Au", "2a", 0, 0, 0], ["Au", "4e", 0, 0, 0.2486], ["Sn", "2b", 0, 0, 0.5]], "relaxed_in": "r²SCAN", "starting_structure": "a calculated one from the Alexandria database"}, "values": {"sites": {"Au1": {"isomer_shift_mm_per_s": null, "quadrupole_splitting_mm_per_s": -1.27, "Vzz_1e21_V_per_m2": -12.0, "asymmetry": 0, "Vzz_axis": "along c"}, "Au2": {"isomer_shift_mm_per_s": null, "quadrupole_splitting_mm_per_s": 0.19, "Vzz_1e21_V_per_m2": 1.8, "asymmetry": 0, "Vzz_axis": "along c"}}}, "ground_state": {"method": "r²SCAN", "program": "dft", "energy_above_hull_meV_per_atom": 14, "magnetic_order": "none"}, "notes_on_the_results": {"notes": ["The parameters are for atoms at rest. Velocities are for the γ ray of 77.3 keV. The splitting has the sign of eQVzz, for the ground level's tabulated quadrupole moment Q of +547 mb (Stone, IAEA, INDC(NDS)-0833, 2021). A site's number counts its element's sites in the structure's order.", "At Au1 the isomer shift comes out as +0.84 mm/s.", "At Au2 the isomer shift comes out as +0.43 mm/s.", "At Au2, a coarser mesh of k-points changes the quadrupole splitting by 0.01 mm/s.", "By Löwdin's projections in the DFT code, Au1's d orbitals hold 9.70 electrons, and dxy + dx²−y² − (dxz + dyz)/2 − dz² is −0.04, with z along the axis of Vzz; Au2's d orbitals hold 9.75 electrons, and dxy + dx²−y² − (dxz + dyz)/2 − dz² is +0.01, with z along the axis of Vzz. These counts move charge from anions to cations, so they compare only between sites with like neighbours, and to about 0.03 electron. A positive imbalance makes Vzz more positive, but uneven p orbitals, which aren't counted, often outweigh it.", "The isomer shift is against a source in Pt, from the density at the nucleus by a straight line that is fitted to the measured shifts of 12 sites. It misses those by nearly a fifth of their range, so the shift isn't given as a value."]}, "run_times": {"this_property": ["r²SCAN single point with electric field gradients (8 atoms, 3,087 k-points): 45 s on 4 vCPUs (Intel Xeon).", "r²SCAN single point with electric field gradients on a coarser k-mesh as a check (8 atoms, 1,728 k-points): 2.0 min on 4 vCPUs (Intel Xeon).", "r²SCAN single point (8 atoms, 800 k-points): 25 s on 4 vCPUs (AMD EPYC).", "Together these used 13 vCPU-minutes."]}}